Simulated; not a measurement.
{"formula": "CaScPuO6", "space_group": "P-31c", "property": "orbital make-up of the electronic states", "method": {"name": "r²SCAN+U (U = 1 eV on Pu), with Löwdin's projections of the states", "program": "dft", "known_error": "We haven't tested it with a U on an f shell, and without a U another choice of orbitals often changes a share by 10 to 60% of itself, and typically moves a centre by 0.1 eV, or by 0.3 for an early metal's d and 0.7 for a metal's p."}, "notes": ["The DFT code projects the states on free atoms' orbitals, made orthogonal by Löwdin's method, and our own script averages over energy, so counts and shares are approximate.", "A shell's centre is the mean energy of the middle 80% of its filled states, over all its element's atoms, and its marks are the means around their 10% and 90% points. Its count includes its share of the bonds, so a formally empty shell has one too.", "What a shell has below the lowest energy that is counted, as in the 2s bands of N, O and F, is left out, so its count can be short.", "Energies are from the valence-band top, and states are counted down to −12 eV. A shell may have gaps between its marks, so its centre is a mean and needn't be a level. Weight in a distant band can pull a mark far out, and the centre too.", "The U lowers the filled states of the shell that it acts on and raises the empty ones, so these figures depend on its size.", "In reality the 5f states of Pu are much changed by spin–orbit coupling and by correlation, which are left out, so their figures are only a rough guide.", "The shares of the highest filled and the lowest empty state are means over any states that are degenerate with them. Those within 0.3 eV can differ, since a flatter band nearby can outweigh that state.", "The rest of the states lies in shells that aren't named, such as most elements' outer s, or in no orbital, as between the atoms. Most metals' empty p shells aren't projected on, so their neighbours' counts and shares take in part of that weight.", "The empty d shell of Ca is projected on for the shares, and not for the counts.", "The d shells of Ca, Sc and Pu are wide enough to take in part of the neighbours' states, so their weight in the filled states can be too high.", "The remaining notes are on the crystal's structure and ground state.", "With spin–orbit coupling a gap in r²SCAN+U is usually too narrow, so it needn't be nearer the real one than the gap without.", "r²SCAN+U can choose the wrong magnetic order, or give one to a crystal that really has none."], "caution": "The crystal's structure or ground state is in some doubt; see the notes after the results.", "structure": {"cell": {"a": 5.476, "c": 9.693}, "sites": [["Ca", "2b", 0, 0, 0], ["Sc", "2c", "1/3", "2/3", 0.25], ["Pu", "2d", "2/3", "1/3", 0.25], ["O", "12i", 0.0152, 0.3688, 0.64]], "relaxed_in": "r²SCAN+U (U = 1 eV on Pu)", "starting_structure": "a calculated one from the Alexandria database"}, "values": {"filled_shells": {"Sc 3d": {"electrons_per_atom": 1.1, "centre_eV": -2.32, "lower_mark_eV": -3.6, "upper_mark_eV": -0.8}, "Pu 6d": {"electrons_per_atom": 1.6, "centre_eV": -3.36, "lower_mark_eV": -3.8, "upper_mark_eV": -2.2}, "Pu 5f": {"electrons_per_atom": 4.7, "centre_eV": -1.86, "lower_mark_eV": -3.0, "upper_mark_eV": -0.7}, "O 2p": {"electrons_per_atom": 4.7, "centre_eV": -2.06, "lower_mark_eV": -3.6, "upper_mark_eV": -0.5}}, "shares_within_0.3_eV_of_the_valence_band_top_percent": {"O 2p": 85, "Pu 5f": 7, "Ca 3d": 1, "Sc 3d": 1, "the rest": 6}, "shares_within_0.3_eV_of_the_conduction_band_bottom_percent": {"Pu 5f": 77, "O 2p": 18, "Sc 3d": 2, "Ca 3d": 1, "the rest": 2}, "shares_of_the_highest_filled_state_percent": {"O 2p": 92, "Pu 5f": 4, "the rest": 4}, "shares_of_the_lowest_empty_state_percent": {"Pu 5f": 81, "O 2p": 13, "Sc 3d": 3, "Ca 3d": 1, "the rest": 2}, "other_spins_edge_below_the_valence_band_top_eV": 0.1, "other_spins_edge_above_the_conduction_band_bottom_eV": 0.2, "top_and_bottom_have_opposite_spins": false}, "ground_state": {"method": "r²SCAN+U", "program": "dft", "energy_above_hull_meV_per_atom": 84, "magnetic_order": "ferromagnetic", "kind_of_order_is_decided_in_this_method": false}, "notes_on_the_results": {"notes": ["The remaining notes are on the crystal's structure and ground state.", "The ground state's moments on plutonium are the spins alone, without the orbital moments that spin–orbit coupling brings. The real moments on plutonium, and their order, may be quite different, or they may vanish.", "The magnetic order is undecided, since the lowest states are too close to rank with confidence.", "The gap depends on the order: in r²SCAN+U and on the same k-points, another state, with opposed spins and no net moment, has a gap that is 0.09 eV wider.", "The electrons with a U may settle in several states, and this is the lowest that a search found in this cell."]}, "run_times": {"this_property": ["r²SCAN+U single point with density of states, 2 runs (18 atoms, 108 k-points, 864-point k-mesh for the density of states, spin-polarised): 58 s each on 16 vCPUs (Intel Xeon).", "Of these, the runs added for the analysis of the shells (methods run: r²SCAN+U) used 15 vCPU-minutes.", "Of these, the runs added for the analysis of the band edges (methods run: r²SCAN+U) used 15 vCPU-minutes.", "A calculation may also rest on runs that weren't added for it."]}}